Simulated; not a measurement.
{"formula": "C13H14Cl2N2O2RuS", "space_group": "P-1", "property": "orbital make-up of the electronic states", "method": {"name": "r²SCAN+rVV10, with Löwdin's projections of the states", "program": "our DFT code", "known_error": "In our tests on 61 crystals, our DFT code and VASP agreed within 0.05 eV on a centre and 1 point on a share nine times in ten, but another choice of orbitals often changes a share by 10 to 60% of itself, and typically moves a centre by 0.1 eV, or by 0.3 for an early metal's d and 0.7 for a metal's p."}, "notes": ["Our DFT code projects the states on free atoms' orbitals, made orthogonal by Löwdin's method, and our own script averages over energy, so counts and shares are approximate.", "A shell's centre is the mean energy of the middle 80% of its filled states, over all its element's atoms, and its marks are the means around their 10% and 90% points. Its count includes its share of the bonds, so a formally empty shell has one too.", "What a shell has below the lowest energy that is counted, as in the 2s bands of N, O and F, is left out, so its count can be short.", "Energies are from the valence-band top, and states are counted down to −12 eV. A shell may have gaps between its marks, so its centre is a mean and needn't be a level. Weight in a distant band can pull a mark far out, and the centre too.", "The shares of the highest filled and the lowest empty state are means over any states that are degenerate with them. Those within 0.3 eV can differ, since a flatter band nearby can outweigh that state.", "The rest of the states lies in shells that aren't named, such as most elements' outer s, or in no orbital, as between the atoms. Most metals' empty p shells aren't projected on, so their neighbours' counts and shares take in part of that weight.", "The remaining notes are on the crystal's structure and ground state.", "In a crystal of molecules, the gap in r²SCAN+rVV10 was typically 35 to 45% narrower than by G₀W₀ in our tests."], "structure": {"cell": {"a": 8.443, "b": 8.888, "c": 11.766, "alpha": 98.97, "beta": 95.79, "gamma": 114.81}, "sites": [["N", "2i", 0.0216, 0.2384, 0.2372], ["N", "2i", 0.318, 0.8427, 0.8836], ["H", "2i", -0.0249, 0.8598, 0.3774], ["H", "2i", 0.0092, 0.6848, 0.4138], ["H", "2i", 0.0489, 0.4703, 0.3212], ["H", "2i", 0.0552, 0.4204, 0.9822], ["H", "2i", 0.1209, 0.7925, 0.3075], ["H", "2i", 0.1643, 0.8802, 0.0838], ["H", "2i", 0.174, 0.1542, 0.4464], ["H", "2i", 0.3366, 0.1385, 0.147], ["H", "2i", 0.3721, 0.62, 0.3151], ["H", "2i", 0.3653, 0.5096, 0.9546], ["H", "2i", 0.3713, 0.1569, 0.3964], ["H", "2i", 0.3825, 0.2401, 0.5461], ["H", "2i", 0.4605, 0.2967, 0.8665], ["H", "2i", 0.5202, 0.4457, 0.2306], ["Ru", "2i", 0.2469, 0.8912, 0.7592], ["C", "2i", 0.0272, 0.8425, 0.0928], ["C", "2i", 0.0258, 0.0371, 0.8564], ["C", "2i", 0.0692, 0.8062, 0.3877], ["C", "2i", 0.0962, 0.1419, 0.1873], ["C", "2i", 0.0953, 0.3268, 0.9424], ["C", "2i", 0.1194, 0.4047, 0.2819], ["C", "2i", 0.2031, 0.0866, 0.8425], ["C", "2i", 0.2768, 0.2164, 0.1839], ["C", "2i", 0.2702, 0.3768, 0.9273], ["C", "2i", 0.2988, 0.4847, 0.2796], ["C", "2i", 0.2977, 0.1449, 0.4682], ["C", "2i", 0.3241, 0.2571, 0.878], ["C", "2i", 0.3789, 0.3883, 0.2306], ["O", "2i", 0.159, 0.9479, 0.6093], ["O", "2i", 0.3746, 0.807, 0.9634], ["S", "2i", 0.2531, 0.9435, 0.5018], ["Cl", "2i", 0.2557, 0.6484, 0.6237], ["Cl", "2i", 0.4575, 0.9282, 0.2602]], "relaxed_in": "r²SCAN+rVV10", "starting_structure": "a measured one from the Crystallography Open Database"}, "values": {"filled_shells": {"N 2p": {"electrons_per_atom": 3.1, "centre_eV": -6.47, "lower_mark_eV": -9.7, "upper_mark_eV": -2.1}, "H 1s": {"electrons_per_atom": 0.7, "centre_eV": -5.94, "lower_mark_eV": -10.0, "upper_mark_eV": -3.5}, "Ru 4d": {"electrons_per_atom": 6.3, "centre_eV": -2.56, "lower_mark_eV": -6.8, "upper_mark_eV": 0.0}, "C 2p": {"electrons_per_atom": 2.9, "centre_eV": -5.04, "lower_mark_eV": -9.5, "upper_mark_eV": -1.4}, "O 2p": {"electrons_per_atom": 4.4, "centre_eV": -5.29, "lower_mark_eV": -8.8, "upper_mark_eV": -1.5}, "S 3p": {"electrons_per_atom": 2.7, "centre_eV": -4.9, "lower_mark_eV": -7.0, "upper_mark_eV": -1.2}, "Cl 3p": {"electrons_per_atom": 5.6, "centre_eV": -1.69, "lower_mark_eV": -3.4, "upper_mark_eV": -0.6}}, "shares_within_0.3_eV_of_the_valence_band_top_percent": {"Ru 4d": 57, "Cl 3p": 35, "C 2p": 4, "H 1s": 1, "O 2p": 1, "the rest": 2}, "shares_within_0.3_eV_of_the_conduction_band_bottom_percent": {"N 2p": 39, "Ru 4d": 24, "O 2p": 21, "C 2p": 11, "Cl 3p": 2, "S 3p": 1, "the rest": 2}, "shares_of_the_highest_filled_state_percent": {"Ru 4d": 56, "Cl 3p": 36, "C 2p": 5, "O 2p": 1, "S 3p": 1, "H 1s": 1, "the rest": 2}, "shares_of_the_lowest_empty_state_percent": {"N 2p": 38, "C 2p": 20, "O 2p": 19, "Ru 4d": 17, "Cl 3p": 1, "S 3p": 1, "the rest": 3}}, "ground_state": {"method": "r²SCAN+rVV10", "program": "our DFT code", "energy_above_hull_meV_per_atom": 301, "magnetic_order": "none"}, "run_times": {"this_property": ["Our DFT code, r²SCAN+rVV10 single point with density of states (70 atoms, 48 k-points, 280-point k-mesh for the density of states): 4.3 min on 16 vCPUs (AMD EPYC)."]}}